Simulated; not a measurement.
{"formula": "CaRhSi4", "space_group": "C2/m", "property": "optical response and colour of a metal", "method": {"name": "r²SCAN", "program": "dft", "known_error": "In our tests on 21 metals, its reflectance near 633 nm missed the measured one by 4 percentage points in the median, but by 19 to 28 in copper, TiN and AuAl₂, and in an earlier test by 38 in VN."}, "notes": ["The spectrum is that of independent particles, without local fields or spin–orbit coupling. The free electrons' damping isn't calculated, but taken as 0.1 eV. The transitions between bands are smeared by 0.1 eV, and their lifetimes, which would smooth peaks and dips, are left out.", "A reflectance is a flat surface's at normal incidence, and the colour is that of its mirror reflection in daylight. They and ε are means over polarisations. The film is free-standing and has that mean ε, and the sunlight is AM1.5G. The sphere is far smaller than the wavelength, and a value for a range is a mean over photon energy.", "The lowest plasmon is taken as the first energy at which ε₁ rises through zero with an ε₂ under 2, or under 5 if that zero is sharp. The strongest peak of energy loss can lie far higher. Over 8 eV ε₁ often grazes zero, so the plasmon can be many eV wide, and another zero could have counted. Its energy hasn't been tested against measurement."], "values": {"unscreened_plasma_energy_of_free_electrons_eV": 3.77, "least_unscreened_plasma_energy_over_polarisations_eV": 2.93, "polarisation_of_plasmon_and_onset": "in the direction in which the crystal conducts best", "lowest_plasmon_eV": 17.05, "interband_onset_eV": null, "reflectance_percent": {"450 nm": 49, "550 nm": 51, "633 nm": 54, "650 nm": 54}, "permittivity_at_633_nm": {"ε1": 3.5, "ε2": 24}, "interband_ε2": {"0.5 eV": 26, "0.75 eV": 17, "1 eV": 17, "1.25 eV": 22, "1.5 eV": 24, "2 eV": 23, "3 eV": 15, "5 eV": 10}, "colour_CIELAB": {"L*": 77, "a*": 1, "b*": 3, "C*": 3}, "sunlight_absorbed_by_an_opaque_piece_percent": 47, "daylight_through_a_10_nm_film_percent": 23, "width_of_hyperbolic_range_eV": 0.0, "absorption_of_a_small_sphere_in_water_um2_per_um3": {"400 to 700 nm": 13, "700 to 1350 nm": 5.0}, "mean_interband_ε2_from_800_to_2500_nm": 20}, "structure": {"cell": {"a": 10.105, "b": 5.762, "c": 8.239, "beta": 117.3}, "sites": [["Ca", "4i", 0.1858, 0, 0.7869], ["Rh", "4i", 0.4636, 0, 0.1947], ["Si", "4g", 0, 0.229, 0], ["Si", "4i", 0.2321, 0, 0.1933], ["Si", "8j", 0.1328, 0.2118, 0.3723]], "relaxed_in": "r²SCAN", "starting_structure": "a calculated one from the Alexandria database"}, "ground_state": {"method": "r²SCAN", "program": "dft", "energy_above_hull_meV_per_atom": 78, "magnetic_order": "none"}, "notes_on_the_results": {"notes": ["The free electrons' plasma energy is 3.77 eV (4.2 at 11° from a, 4.1 along b and 2.9 at 16° from c). The plasmon is given for light polarised in the direction in which the crystal conducts best. That polarisation's ε₁ first rises through zero at 1.03 eV, but with an ε₂ of 9.5 that is too damped to count as a plasmon. The lowest zero that is sharp, or has little loss, is the plasmon at 17.05 eV.", "Up to 8 eV, the mean ε₂ of the transitions between bands has a local peak of 24 at 1.8 eV. For light polarised in the direction in which the crystal conducts best, the ε₂ of the transitions between bands is already over 1 at 0.3 eV, the lowest energy that is looked at, so no onset is given. A clear window, in which it stays under 1 just above the plasmon, is looked for only where the plasmon lies under 5 eV.", "At 633 nm, by axis, ε is −0.58 + 29i at 16° from c, 4.6 + 23i along b and 6.4 + 19i at 11° from a. Depending on the polarisation, the reflectance runs from 49 to 60%, a contrast of 11 points.", "The absorption of a small sphere of it in water has no strong, clear peak between 0.5 and 5 eV, but rises to 50 μm² per μm³ by 5 eV. The sphere's plasmon needs ε₁ near −3.5 and a small ε₂.", "From 1.95 eV to 4.49 eV, ε₁ is negative for one polarisation and positive for another, and that is the widest of several such stretches. But to count as hyperbolic it has to be larger in size than ε₂ in both, and no such range is 0.05 eV wide. Within that stretch it comes nearest at 3.28 eV, where ε is −3.1 + 15i nearly perpendicular to the ab plane and 3.3 + 14i at 5° from a."]}, "run_times": {"this_property": ["r²SCAN single point with independent-particle optics (12 atoms, 320 k-points, 127 bands, k·p interpolation between the k-points): 37 s on 16 vCPUs (AMD EPYC)."]}}